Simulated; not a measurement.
{"material": "Zr₃Au on ZnO(10-10)", "family": "contacts to zinc oxide and gallium oxide", "design": {"semiconductor": "ZnO", "face": "(10-10)", "contact": "Zr3Au"}, "name": "Zr₃Au on ZnO(10-10)", "semiconductor": "ZnO", "semiconductor_face": "(10-10)", "contact": "Zr3Au", "contact_structure": "relaxed from COD 1510331", "contact_space_group": "Pm-3n", "spin": "none, so any magnetic order is left out", "terminating_element": null, "segregated_element": null, "method": "Periodic cells of alternating semiconductor and contact, each with two interfaces and its own orientation of the contact, which takes the strain. The learned potential PET-MAD chose each cell's endings and arrangement. Our DFT code then relaxed all but the semiconductor's middle in r²SCAN (PAW, 480 eV). A barrier joins r²SCAN's Fermi level to the bulk's HSE06 band edges through the electrostatic potential in that middle, with spin–orbit coupling in the valence edge. It and the interface energy are means of the cell's two interfaces. The interface energy is against the bulk semiconductor and the strained contact, whose strain energy is the learned potential's, at the chemical potentials given, and against the pure element for any added atoms. A relaxation has settled once its forces are under 0.12 eV/Å and the next step promises under 0.03 eV, or once they are under 0.35 eV/Å and two steps have gained under 0.03 eV.", "check_against_measurements": {"summary": "This method failed its comparison with measurements on such contacts. Against published electron barriers of 28 contacts on ZnO and β-Ga₂O₃, it was 0.57 eV off (root mean square), and 0.28 eV too low on average. The difference between two contacts was 0.75 eV off, which is worse than the 0.25 eV of predicting none, as it makes barriers vary with the metal far more than measured ones do. Compounds and interface energies are unchecked. That comparison came before the search was made to favour stoichiometric faces, and a rerun of most of its cases was still worse than predicting none. The calculated gaps of ZnO and β-Ga₂O₃ are only 2.50 and 4.19 eV, against a measured 3.35 (as quoted in Allen's thesis, University of Canterbury, 2008) and 4.88 (as quoted by Mock et al., Physical Review B 96, 245205, 2017), so hole barriers are probably too low. So these values are this method's, and aren't known to be a real contact's.", "properties": {}}, "notes": ["every interface is clean and at 0 K; the search lets the outer 3 to 4 Å of each crystal mix, which for a reactive metal can take up most or all of the contact, as that may be only 11 Å thick", "the search is short and can miss the lowest arrangement, and the barriers have no image lowering or band bending", "the k-mesh is shifted to leave out the zone's centre, so states at a band's very edge aren't sampled; a negative barrier means that the Fermi level lies in the band, and its size is rough", "VASP supplied the band edges' small steps from the k-mesh to the true extrema, and the spin–orbit shift"], "caution": "Some of these results are doubtful; see the notes after them.", "electron_barrier_eV": -0.39, "hole_barrier_eV": 2.88, "hse06_band_gap_eV": 2.5, "interface_energy_J_per_m2": -3.91, "values_are": "means over the cells", "cells_without_a_result": 0, "barrier_standard_error_eV": 0.27, "barrier_standard_error_is": "from the 0.27 eV by which such a contact's cells usually scatter", "chemical_potentials_against_the_elements_eV": {"Zn": -1.64, "O": -1.64, "Zr": -0.26, "Au": -0.77}, "cells": [{"contact_face": "(210)", "contact_strains_percent": [5.2, -5.1], "area_angstrom2": 67.7, "formula": "Au11O66Zn58Zr35", "electron_barrier_eV": -0.39, "hole_barrier_eV": 2.88, "interface_energy_J_per_m2": -3.91, "rough_electron_barriers_at_the_semiconductors_upper_and_lower_faces_from_the_field_in_its_middle_eV": [-0.44, -0.33], "depth_of_the_deepest_atom_whose_bonding_differs_from_the_bulks_angstrom": 3.8, "k_mesh": [6, 2, 1], "largest_force_eV_per_angstrom": 0.131, "relaxation_settled": true, "thickest_mixed_layer_angstrom": 3.7, "contact_atoms": 46, "contact_atoms_over_3.6_angstrom_from_the_semiconductors": 17, "structure_from_the_learned_potential": {"lattice_angstrom": [[0.0, 5.226, 0.0], [-12.955, 0.0, 0.0], [-5.258, 0.9, 35.955]], "species": ["Zr", "Au", "Zr", "Zr", "Zr", "Zr", "Zr", "Au", "O", "Zn", "O", "O", "Au", "Zn", "Zr", "O", "Zr", "Zr", "Zr", "O", "Zn", "O", "O", "Zn", "O", "Zn", "O", "Zr", "Zn", "Zn", "O", "Zn", "O", "O", "O", "Zn", "Zn", "Zn", "O", "O", "O", "O", "Zn", "Zn", "Zn", "Zn", "O", "Zn", "O", "Zn", "O", "Zn", "O", "Zn", "O", "Zn", "O", "Zn", "O", "Zn", "O", "Zn", "O", "Zn", "O", "Zn", "O", "Zn", "O", "Zn", "O", "Zn", "O", "Zn", "O", "Zn", "O", "Zn", "O", "Zn", "O", "Zn", "O", "Zn", "O", "Zn", "O", "Zn", "O", "Zn", "O", "Zn", "O", "Zn", "O", "Zn", "O", "Zn", "O", "Zn", "O", "Zn", "O", "Zn", "O", "Zn", "O", "Zn", "O", "Zn", "Zn", "O", "Zn", "O", "Zn", "O", "O", "Zn", "Zn", "O", "O", "O", "Zn", "Zn", "O", "Zn", "O", "O", "Zn", "O", "Zr", "Zn", "O", "O", "Zr", "Zr", "Zr", "O", "Zr", "O", "Zr", "Zn", "O", "Au", "O", "Au", "Zr", "Zr", "Zr", "Zr", "Au", "Zr", "Zr", "Au", "Zr", "Zr", "Zr", "Zr", "Au", "Zr", "Zr", "Au", "Zr", "Zr", "Zr", "Zr", "Au", "Zr", "Zr", "Au"], "cartesian_positions_angstrom": [[-6.412, 4.491, -14.799], [-5.235, 1.786, -14.637], [-11.611, 0.882, -14.188], [-11.741, 3.489, -14.158], [-1.938, 2.078, -14.043], [-8.314, 1.878, -13.704], [-3.659, 4.714, -13.234], [-9.283, 4.512, -13.005], [-5.617, 4.012, -12.988], [-0.823, 5.02, -12.587], [-3.235, 2.793, -12.553], [-7.173, 1.444, -11.968], [-12.936, 2.339, -11.812], [-10.319, 2.43, -11.781], [-5.361, 2.375, -11.798], [-4.278, 0.507, -11.52], [-2.543, 1.46, -10.798], [-11.187, 5.26, -10.765], [-7.801, 5.24, -10.658], [-6.419, 3.675, -10.477], [-0.828, 4.277, -10.185], [-4.038, 2.813, -10.217], [-9.521, 4.978, -9.558], [-9.69, 2.485, -9.351], [-6.231, 0.662, -9.252], [-12.5, 2.137, -9.254], [-3.075, 0.385, -9.167], [-4.71, 4.353, -9.193], [-7.274, 2.424, -9.045], [-12.851, 5.2, -7.798], [-6.109, 3.463, -7.748], [-9.803, 5.116, -7.519], [-0.01, 3.189, -7.576], [-3.338, 3.448, -7.532], [-9.884, 3.16, -7.438], [-6.542, 0.118, -7.267], [-3.032, 0.133, -7.165], [-1.659, 2.695, -6.646], [-4.824, 0.679, -6.522], [-11.349, 0.555, -6.569], [-8.209, 0.577, -6.523], [-1.378, 0.71, -6.531], [-4.786, 2.642, -6.496], [-11.481, 2.529, -6.479], [-8.36, 2.528, -6.481], [-4.852, 0.005, -4.612], [-4.871, 3.263, -4.67], [-1.584, 0.008, -4.656], [-1.641, 3.253, -4.738], [-11.35, -0.009, -4.671], [-11.335, 3.235, -4.667], [-8.112, -0.02, -4.594], [-8.076, 3.233, -4.724], [-6.478, 2.62, -3.74], [-6.478, 0.64, -3.74], [-3.239, 2.62, -3.74], [-3.239, 0.64, -3.74], [0.0, 2.62, -3.74], [0.0, 0.64, -3.74], [-9.716, 2.62, -3.74], [-9.716, 0.64, -3.74], [-3.239, 0.008, -1.87], [-3.239, 3.253, -1.87], [0.0, 0.008, -1.87], [0.0, 3.253, -1.87], [-9.716, 0.008, -1.87], [-9.716, 3.253, -1.87], [-6.478, 0.008, -1.87], [-6.478, 3.253, -1.87], [-4.858, 2.62, -0.935], [-4.858, 0.64, -0.935], [-1.619, 2.62, -0.935], [-1.619, 0.64, -0.935], [-11.336, 2.62, -0.935], [-11.336, 0.64, -0.935], [-8.097, 2.62, -0.935], [-8.097, 0.64, -0.935], [-1.619, 0.008, 0.935], [-1.619, 3.253, 0.935], [-11.336, 0.008, 0.935], [-11.336, 3.253, 0.935], [-8.097, 0.008, 0.935], [-8.097, 3.253, 0.935], [-4.858, 0.008, 0.935], [-4.858, 3.253, 0.935], [-3.239, 2.62, 1.87], [-3.239, 0.64, 1.87], [0.0, 2.62, 1.87], [0.0, 0.64, 1.87], [-9.716, 2.62, 1.87], [-9.716, 0.64, 1.87], [-6.478, 2.62, 1.87], [-6.478, 0.64, 1.87], [0.0, 0.008, 3.74], [0.0, 3.253, 3.74], [-9.716, 0.008, 3.74], [-9.716, 3.253, 3.74], [-6.478, 0.008, 3.74], [-6.478, 3.253, 3.74], [-3.239, 0.008, 3.74], [-3.239, 3.253, 3.74], [-1.614, 2.629, 4.66], [-1.609, 0.645, 4.702], [-11.364, 2.622, 4.697], [-11.33, 0.623, 4.772], [-8.1, 2.587, 4.569], [-8.102, 0.617, 4.703], [-4.841, 2.578, 4.549], [-4.871, 0.62, 4.675], [-4.773, 5.196, 6.505], [-8.24, 5.14, 6.501], [-4.801, 3.232, 6.39], [-11.418, 5.221, 6.657], [-1.515, 3.3, 6.52], [-1.494, 0.072, 6.574], [-8.154, 3.176, 6.5], [-11.382, 3.229, 6.661], [-9.752, 2.422, 7.244], [-6.446, 2.495, 7.103], [-9.732, 0.546, 7.621], [-3.207, 0.746, 7.43], [-6.539, 0.519, 7.44], [-3.143, 2.758, 7.416], [-0.048, 2.644, 7.698], [-12.944, 0.662, 7.735], [-2.987, 4.805, 9.037], [-6.133, 3.232, 8.872], [-0.48, 3.466, 9.463], [-10.024, 0.267, 9.697], [-8.111, 1.33, 9.974], [-6.851, -0.126, 9.379], [-12.621, 0.095, 9.776], [-8.569, 4.078, 9.918], [-2.779, 1.428, 10.311], [-4.554, 2.561, 9.858], [-8.164, 2.728, 11.303], [-1.39, 2.772, 11.086], [-5.112, 0.594, 10.097], [-11.472, 1.537, 11.991], [-9.993, 2.914, 12.198], [-3.944, 0.251, 11.881], [-11.72, 4.219, 12.518], [-2.286, 4.191, 12.425], [-5.518, 3.131, 12.212], [-2.457, 1.543, 12.772], [-8.813, 0.319, 13.458], [-1.063, 0.264, 13.568], [-6.341, 1.632, 14.438], [-3.126, 2.951, 14.086], [-9.577, 2.923, 14.338], [-12.79, 2.832, 14.47], [-11.46, 0.301, 15.077], [-6.348, 4.245, 14.574], [-3.812, 0.306, 15.577], [-8.992, 0.315, 16.354], [-1.267, 4.222, 16.695], [-1.273, 1.601, 16.752], [-10.964, 2.902, 16.897], [-7.719, 2.918, 16.879], [-4.404, 2.893, 16.856], [-6.399, 0.326, 17.548], [-11.668, 0.273, 18.139], [-3.872, 0.317, 18.689], [-9.007, 4.213, 19.326], [-8.967, 1.568, 19.371], [-5.823, 2.957, 19.322], [-2.564, 2.928, 19.345], [-12.514, 2.871, 19.332], [-1.353, 0.265, 19.999], [-6.516, 0.36, 20.621]]}, "structure_relaxed_in_r2scan": {"lattice_angstrom": [[0.0, 5.226, 0.0], [-12.955, 0.0, 0.0], [-5.219, 0.962, 35.956]], "species": ["Zr", "Au", "Zr", "Zr", "Zr", "Zr", "Zr", "Au", "O", "Zn", "O", "O", "Au", "Zn", "Zr", "O", "Zr", "Zr", "Zr", "O", "Zn", "O", "O", "Zn", "O", "Zn", "O", "Zr", "Zn", "Zn", "O", "Zn", "O", "O", "O", "Zn", "Zn", "Zn", "O", "O", "O", "O", "Zn", "Zn", "Zn", "Zn", "O", "Zn", "O", "Zn", "O", "Zn", "O", "Zn", "O", "Zn", "O", "Zn", "O", "Zn", "O", "Zn", "O", "Zn", "O", "Zn", "O", "Zn", "O", "Zn", "O", "Zn", "O", "Zn", "O", "Zn", "O", "Zn", "O", "Zn", "O", "Zn", "O", "Zn", "O", "Zn", "O", "Zn", "O", "Zn", "O", "Zn", "O", "Zn", "O", "Zn", "O", "Zn", "O", "Zn", "O", "Zn", "O", "Zn", "O", "Zn", "O", "Zn", "O", "Zn", "Zn", "O", "Zn", "O", "Zn", "O", "O", "Zn", "Zn", "O", "O", "O", "Zn", "Zn", "O", "Zn", "O", "O", "Zn", "O", "Zr", "Zn", "O", "O", "Zr", "Zr", "Zr", "O", "Zr", "O", "Zr", "Zn", "O", "Au", "O", "Au", "Zr", "Zr", "Zr", "Zr", "Au", "Zr", "Zr", "Au", "Zr", "Zr", "Zr", "Zr", "Au", "Zr", "Zr", "Au", "Zr", "Zr", "Zr", "Zr", "Au", "Zr", "Zr", "Au"], "cartesian_positions_angstrom": [[-6.379, 4.417, -14.795], [-5.178, 1.742, -14.66], [-11.56, 0.835, -14.213], [-11.794, 3.402, -14.249], [-1.952, 1.985, -14.111], [-8.318, 1.813, -13.759], [-3.621, 4.625, -13.232], [-9.338, 4.493, -13.074], [-5.602, 3.934, -12.971], [-0.805, 4.964, -12.643], [-3.226, 2.68, -12.605], [-7.171, 1.353, -12.006], [-12.927, 2.313, -11.831], [-10.271, 2.483, -11.786], [-5.372, 2.276, -11.792], [-4.245, 0.444, -11.54], [-2.524, 1.439, -10.823], [-11.218, 5.418, -10.67], [-7.828, 5.154, -10.692], [-6.444, 3.612, -10.5], [-0.776, 4.21, -10.244], [-4.026, 2.78, -10.246], [-9.512, 4.94, -9.548], [-9.72, 2.533, -9.31], [-6.23, 0.673, -9.341], [-12.478, 2.184, -9.199], [-3.057, 0.366, -9.191], [-4.694, 4.345, -9.26], [-7.26, 2.435, -9.002], [-12.819, 5.251, -7.824], [-6.029, 3.541, -7.792], [-9.807, 5.139, -7.513], [-0.009, 3.269, -7.559], [-3.313, 3.476, -7.54], [-9.912, 3.201, -7.39], [-6.535, 0.182, -7.32], [-3.023, 0.166, -7.2], [-1.652, 2.737, -6.657], [-4.815, 0.725, -6.533], [-11.34, 0.595, -6.543], [-8.199, 0.565, -6.519], [-1.377, 0.754, -6.54], [-4.77, 2.686, -6.507], [-11.5, 2.555, -6.462], [-8.348, 2.53, -6.532], [-4.853, 0.023, -4.641], [-4.87, 3.278, -4.664], [-1.581, 0.025, -4.684], [-1.637, 3.268, -4.728], [-11.349, -0.004, -4.68], [-11.341, 3.246, -4.639], [-8.112, -0.032, -4.613], [-8.082, 3.216, -4.739], [-6.478, 2.62, -3.74], [-6.478, 0.64, -3.74], [-3.239, 2.62, -3.74], [-3.239, 0.64, -3.74], [0.0, 2.62, -3.74], [0.0, 0.64, -3.74], [-9.716, 2.62, -3.74], [-9.716, 0.64, -3.74], [-3.239, 0.008, -1.87], [-3.239, 3.253, -1.87], [0.0, 0.008, -1.87], [0.0, 3.253, -1.87], [-9.716, 0.008, -1.87], [-9.716, 3.253, -1.87], [-6.478, 0.008, -1.87], [-6.478, 3.253, -1.87], [-4.858, 2.62, -0.935], [-4.858, 0.64, -0.935], [-1.619, 2.62, -0.935], [-1.619, 0.64, -0.935], [-11.336, 2.62, -0.935], [-11.336, 0.64, -0.935], [-8.097, 2.62, -0.935], [-8.097, 0.64, -0.935], [-1.619, 0.008, 0.935], [-1.619, 3.253, 0.935], [-11.336, 0.008, 0.935], [-11.336, 3.253, 0.935], [-8.097, 0.008, 0.935], [-8.097, 3.253, 0.935], [-4.858, 0.008, 0.935], [-4.858, 3.253, 0.935], [-3.239, 2.62, 1.87], [-3.239, 0.64, 1.87], [0.0, 2.62, 1.87], [0.0, 0.64, 1.87], [-9.716, 2.62, 1.87], [-9.716, 0.64, 1.87], [-6.478, 2.62, 1.87], [-6.478, 0.64, 1.87], [0.0, 0.008, 3.74], [0.0, 3.253, 3.74], [-9.716, 0.008, 3.74], [-9.716, 3.253, 3.74], [-6.478, 0.008, 3.74], [-6.478, 3.253, 3.74], [-3.239, 0.008, 3.74], [-3.239, 3.253, 3.74], [-1.611, 2.629, 4.679], [-1.61, 0.644, 4.708], [-11.367, 2.624, 4.718], [-11.332, 0.624, 4.782], [-8.103, 2.593, 4.582], [-8.104, 0.622, 4.694], [-4.839, 2.571, 4.554], [-4.869, 0.615, 4.668], [-4.776, 5.179, 6.507], [-8.254, 5.146, 6.494], [-4.815, 3.223, 6.381], [-11.422, 5.229, 6.689], [-1.5, 3.3, 6.534], [-1.511, 0.076, 6.596], [-8.164, 3.178, 6.509], [-11.38, 3.231, 6.68], [-9.755, 2.441, 7.298], [-6.455, 2.468, 7.099], [-9.732, 0.557, 7.638], [-3.228, 0.737, 7.444], [-6.545, 0.494, 7.422], [-3.15, 2.76, 7.412], [-0.047, 2.644, 7.742], [-12.954, 0.657, 7.76], [-2.983, 4.84, 9.07], [-6.113, 3.197, 8.856], [-0.337, 3.427, 9.547], [-9.951, 0.334, 9.749], [-8.036, 1.327, 9.944], [-6.836, -0.175, 9.353], [-12.582, 0.108, 9.81], [-8.576, 4.052, 9.934], [-2.735, 1.406, 10.26], [-4.524, 2.52, 9.833], [-8.21, 2.684, 11.319], [-1.432, 2.767, 11.075], [-5.077, 0.512, 10.076], [-11.431, 1.573, 12.021], [-10.043, 3.073, 12.228], [-3.958, 0.223, 11.895], [-11.75, 4.252, 12.575], [-2.277, 4.204, 12.43], [-5.517, 3.104, 12.197], [-2.457, 1.556, 12.742], [-8.93, 0.388, 13.496], [-1.082, 0.278, 13.568], [-6.368, 1.616, 14.397], [-3.162, 2.945, 14.096], [-9.553, 2.99, 14.359], [-12.751, 2.816, 14.516], [-11.538, 0.281, 15.172], [-6.36, 4.231, 14.582], [-3.827, 0.293, 15.559], [-8.978, 0.339, 16.358], [-1.239, 4.216, 16.715], [-1.28, 1.604, 16.782], [-10.949, 2.89, 16.931], [-7.684, 2.922, 16.879], [-4.398, 2.882, 16.844], [-6.39, 0.328, 17.519], [-11.652, 0.27, 18.156], [-3.825, 0.306, 18.675], [-8.956, 4.197, 19.258], [-8.9, 1.544, 19.349], [-5.776, 2.924, 19.292], [-2.551, 2.92, 19.317], [-12.476, 2.873, 19.349], [-1.319, 0.266, 19.998], [-6.456, 0.339, 20.547]]}}], "notes_on_the_results": {"known_limit": "This design's search didn't favour stoichiometric faces.", "notes": ["in cell 1 one or more of the contact's atoms have at least four O neighbours, as in their oxide, which the mixed layer's thickness can miss; the barrier is that of this reacted interface", "in cell 1 the two interfaces together hold much more O than the semiconductor's formula gives, as the search could add and remove atoms; a real contact with less O to draw on could have another barrier", "the chemical potentials given are in the middle of the range that the two crystals allow; the search could add or remove atoms at those, as if from a reservoir, and the interface energy includes what that gained; had the two crystals been their only source, with pure elements left over, the same cells would give about −2.3 J/m², or less if those elements reacted in turn", "at electron barriers under 0.37 eV the Fermi level is inside r²SCAN's own conduction band, whose electrons may hold the barrier up", "in its cell the two crystals have mixed, so the interface isn't abrupt: the barrier there is that of the mixed layer found, and not of the contact's own crystal and face, and the interface energy includes the heat of that reaction, as far as this thin cell and short search let it go"]}, "run_times": ["structure search with the learned potential PET-MAD (170 atoms): 939 s on 16 vCPUs (AMD EPYC).", "r²SCAN relaxation in our DFT code (170 atoms): 591 s on 16 vCPUs (AMD EPYC).", "r²SCAN single point in our DFT code (170 atoms): 741 s on 16 vCPUs (AMD EPYC)."]}